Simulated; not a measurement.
{"formula": "TaIrCuAl", "space_group": "F-43m", "property": "effective masses", "method": {"name": "r²SCAN without spin–orbit coupling or phonons, as the bare bands' conductivity masses, averaged over each edge's carriers at 300 K", "program": "The DFT code and BoltzTraP2 26.3.1"}, "notes": ["The distance to the next band is the least at one k-point, among the states within 0.1 eV of the edge.", "Spin–orbit coupling splits a degenerate valence top, and in our tests on nine cubic crystals made the holes' density-of-states mass 1.8 times lighter.", "The remaining notes are on the crystal's structure and ground state.", "In an intermetallic compound, boride, carbide or silicide of a transition metal, the gap in r²SCAN can be too wide as well as too narrow."], "caution": "Some of these results are doubtful; see the notes after them.", "structure": {"cell": {"a": 6.153}, "sites": [["Ta", "4a", 0, 0, 0], ["Ir", "4c", 0.25, 0.25, 0.25], ["Cu", "4d", 0.75, 0.75, 0.75], ["Al", "4b", 0.5, 0.5, 0.5]], "relaxed_in": "r²SCAN", "starting_structure": "a calculated one from the Open Quantum Materials Database"}, "values": {"electron_mass_mₑ": 0.37, "electron_density_of_states_mass_mₑ": 0.76, "effective_density_of_conduction_states_at_300_K_per_cm3": 1.7e+19, "conduction_bottom_at": "X", "distance_to_the_next_conduction_band_eV": 0.15, "hole_mass_mₑ": 1.0, "hole_density_of_states_mass_mₑ": 5.4, "effective_density_of_valence_states_at_300_K_per_cm3": 3.2e+20, "valence_top_at": "L", "distance_to_the_next_valence_band_eV": 0.0}, "ground_state": {"method": "r²SCAN", "program": "dft", "energy_above_hull_meV_per_atom": 45, "magnetic_order": "none"}, "notes_on_the_results": {"notes": ["Two bands meet at the valence top, to within 5 meV.", "The gap of these bands, 0.30 eV, is well under HSE06's with spin–orbit coupling, 0.73, so their edges may be other states than the real ones, or have other shapes."], "on_the_method": {"known_error": "These bands' gap is far from HSE06's, which our tests don't cover, and a light band's mass can then be off by a factor of two or more."}}, "run_times": {"this_property": ["r²SCAN single point with band energies, 6 runs (4 atoms, 7×7×7 k-mesh): from 6 s (bands at 45 k-points) to 16 s (bands at 320 k-points) on 4 vCPUs (AMD EPYC), summing to 66 s.", "BoltzTraP2, band interpolation and Boltzmann transport (4 atoms, 4 bands, 683 irreducible k-points): 59 s on 4 vCPUs (AMD EPYC).", "Together these used 8.3 vCPU-minutes."]}}